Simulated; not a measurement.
{"property": "XPS core-level shifts at a defect", "host": "α-quartz SiO₂", "formula": "SiO2", "space_group": "P3_221", "defect": "C on a site of Si next to F on a site of O", "symbol": "C_Si–F_O(+1)", "charge": 1, "series": ["Core-level shifts of C in α-quartz SiO₂", "Core-level shifts of F in α-quartz SiO₂", "Core-level shifts of the host's atoms around a guest on a site of Si next to F on a site of O in α-quartz SiO₂"], "method": "Every value is calculated by DFT, and not measured, in the plane-wave PAW program VASP 6.6.1. The cell has 144 sites, on a lattice from r²SCAN in our DFT code, with one mean-value k-point, a cutoff of 410 eV and the PAW files C, F, O and Si_GW. The start is the lowest state of this charge in an earlier search of many sites, shapes and spins, in r²SCAN and HSE06. Its relaxation is in the meta-GGA r²SCAN, as a closed shell. That state's bonds, charges and core levels are used to choose at most three atoms, within 5.5 Å of the defect. On that structure, r²SCAN, the screened hybrid HSE06 and the GGA PBEsol give each one's binding energy as the difference of two total energies (ΔSCF), without and with a whole core hole. Its electron leaves the cell, the valence electrons relax, and the atoms and the other core electrons are held. The hole has no spin, and there is no spin–orbit coupling. Such an energy holds a constant of the PAW file, so only its shift is given, from a reference in the same supercell. Our own code aligns each cell with the perfect one by its far atoms' core levels, and takes out the potential of a charged defect's images, as Kumagai and Oba's point charges (Phys. Rev. B 89, 195205) in the crystal's calculated static permittivity. Bader charges are from critic2, with the smooth valence density summed in the whole density's basins, so they can differ from all-electron ones. The warm-ups start from neutral atoms' density, which in a charged cell draws a harmless warning from VASP's mixer (BRMIX).", "definitions": "A positive shift is to a higher binding energy. It's that between two peaks of one sample, with one Fermi level, in the limit of few defects. A defect that moves the Fermi level also moves all the peaks together, which isn't counted. A charged defect's own potential is counted, with no screening by free carriers or by a nearby defect of the other sign. The initial-state part is from the Kohn–Sham core level in the ground state, and the screening part is the rest, which is negative where the electrons screen the hole better than at the reference. The final state is the one that an SCF with a closed shell reached, and there are no satellites, widths or intensities. Few atoms lie beside a dilute defect, so a shift doesn't show that its peak could be seen. A small v is a vacancy.", "lab_check": "This method missed its lab check, whose mark was a mean miss of 25%. On 36 shifts of a host's atom with one or two known bonds changed, r²SCAN's mean miss was 0.63 eV, or 56% of the measured shifts' mean size (59% in HSE06 and 52% in PBEsol). Of the 34 that were measured at 0.3 eV or more, it gave 33 the right sign and 1 almost no shift, but it gave the smaller shift of Si–H in silicon the wrong sign. All are lines of O, C, Si, Ge or As, so no metal's line was checked, and none was measured at a lone defect in a bulk crystal. They are of the same bond at a surface, at an interface or in a film, where its strain, screening and charge differ. Our shift was too large in 13 of the 14 where our defect was charged (mostly O–H), and too small in 15 of the 22 where it was neutral. On 6 shifts between two forms of a guest, mostly in heavily doped or implanted samples, r²SCAN's mean miss was 2.55 eV (89%), with every sign right. Most of that miss is from two shifts in SiO₂ between forms of opposite charge, which it made about 2.5 times too large.", "known_error": "In our tests in r²SCAN, a cell about twice as large moved 35 shifts at 16 charged defects by a mean 0.02 eV (1.5% of their mean size) and at most 0.08, and 12 shifts at 6 neutral ones by a mean 0.04 eV (6%) and at most 0.15, at a deep defect in silicon. A cutoff of 600 eV with harder PAW files for the light elements moved 20 shifts by a mean 0.01 eV (0.7%). Like atoms' core levels in the perfect cells differ by up to 0.04 eV, and mostly by under 0.01, so a shift of under 0.1 eV means little. Searching 61 defects again, with three times the random moves, found a lower state at 7 of their 183 stable charges (4%).", "lines": [{"line": "C 1s", "atom": "C1", "which": "the defect's own C", "neighbours_in_r²SCAN": "3 O at 1.28 to 1.29 Å", "Bader_charge_in_r²SCAN_e": 2.41, "against": "the line of C_Si(0) in the same crystal", "note": "With the hole the lowest empty level lies only 0.10 eV in r²SCAN and 0.08 eV in PBEsol above the highest filled one, at this k-point, and the far atoms feel only part of the charge that they do of a hole in the perfect crystal (72% in r²SCAN and 63% in PBEsol). So some charge may have fallen towards that hole, or another final state may lie close by, and this shift is less sure.", "shift_eV": {"r²SCAN": 1.12, "HSE06": 1.38, "PBEsol": 0.91}, "agreement_between_methods": "The three methods agree on the sign. They span 0.47 eV, or 41% of their mean size.", "parts_in_r²SCAN_eV": {"initial_state": 1.22, "screening": -0.1}, "alignment_and_images_included_in_r²SCAN_eV": 0.71, "reference_sites_in_r²SCAN": [{"neighbours": "4 O at 1.39 to 1.40 Å", "Bader_charge_e": 2.32}], "shift_in_r²SCAN_in_a_cell_of_288_sites_eV": 1.03}, {"line": "F 1s", "atom": "F2", "which": "the defect's own F", "neighbours_in_r²SCAN": "1 Si at 1.60 Å", "Bader_charge_in_r²SCAN_e": -0.84, "against": "the line of F_O(+1) in the same crystal", "shift_eV": {"r²SCAN": -2.79, "HSE06": -2.8, "PBEsol": -2.7}, "agreement_between_methods": "The three methods agree on the sign. They span 0.10 eV, or 4% of their mean size.", "parts_in_r²SCAN_eV": {"initial_state": -3.01, "screening": 0.22}, "alignment_and_images_included_in_r²SCAN_eV": -0.07, "reference_sites_in_r²SCAN": [{"neighbours": "2 Si at 1.74 to 1.77 Å", "Bader_charge_e": -0.88}], "shift_in_r²SCAN_in_a_cell_of_288_sites_eV": -2.82}, {"line": "O 1s", "atom": "O4", "which": "the O whose bonds the defect changes most, or one of several such, which is on or near a site of its own, 1.3 Å from the nearest part of the defect", "neighbours_in_r²SCAN": "1 C at 1.28 Å and 1 Si at 1.71 Å", "Bader_charge_in_r²SCAN_e": -1.35, "against": "the line of O in the perfect crystal", "shift_eV": {"r²SCAN": 2.89, "HSE06": 2.94, "PBEsol": 2.78}, "agreement_between_methods": "The three methods agree on the sign. They span 0.16 eV, or 6% of their mean size.", "parts_in_r²SCAN_eV": {"initial_state": 3.0, "screening": -0.11}, "alignment_and_images_included_in_r²SCAN_eV": 0.65, "reference_sites_in_r²SCAN": [{"neighbours": "2 Si at 1.61 to 1.62 Å", "Bader_charge_e": -1.62}], "shift_in_r²SCAN_in_a_cell_of_288_sites_eV": 2.88}], "structure_in_r²SCAN": {"shape": "One C lies 0.69 Å from a 4-fold site of Si, with 3 O at 1.28 to 1.29 Å. One F lies on a 2-fold site of O, with 1 Si at 1.60 Å. Those two atoms are 2.49 Å apart.", "largest_force_eV_per_Å": 0.02, "triplet_above_the_closed_shell_at_this_structure_and_k_point_eV": 5.87, "nearest_and_most_shifted_atoms": {"columns": "atom, x, y and z (Å from the defect's middle), Bader charge (e), and initial-state shift (eV; C 1s, F 1s, O 1s and Si 2p) from its own site in the perfect crystal, or for one of the defect's own atoms from its reference", "rows": ["C1 0.783 0.385 -0.888 +2.41 +1.22", "F2 -0.783 -0.385 0.889 -0.84 -3.01", "O3 1.677 0.437 0.021 -1.38 +3.02", "O4 0.098 1.450 -1.098 -1.35 +3.00", "O5 0.549 -0.663 -1.603 -1.36 +3.11", "Si6 -2.244 -0.064 1.445 +3.24 +0.96", "O7 -2.812 -1.442 2.029 -1.61 +0.73", "O8 -3.122 0.456 0.203 -1.61 +0.80", "O9 -2.109 1.058 2.584 -1.61 +0.80", "Si10 1.401 -2.010 -2.214 +3.23 +1.54", "Si11 -1.020 2.117 -2.215 +3.23 +1.50", "O12 2.818 1.096 -2.849 -1.62 +0.86", "Si13 2.693 -0.043 1.298 +3.24 +1.64", "O14 2.107 -1.375 1.948 -1.60 +1.05", "O15 0.371 -0.922 3.882 -1.61 +0.64", "O16 2.219 -2.639 -0.995 -1.61 +1.11", "O17 0.330 -3.015 -2.852 -1.61 +1.07"]}, "references": {"C_Si(0)": "One C lies on a 4-fold site of Si, with 4 O at 1.39 to 1.40 Å.", "F_O(+1)": "One F lies on a 2-fold site of O, with 2 Si at 1.74 to 1.77 Å."}, "primitive_cell_Å": ["4.9192 0.0000 0.0000", "-2.4596 4.2602 0.0000", "0.0000 0.0000 5.4160"], "supercell_matrix": [[-2, 1, 0], [-2, -3, 0], [2, 1, 2]], "nearest_image_Å": 13}, "run_times": ["r²SCAN relaxation in VASP, with core levels and a triplet's single point, 3 runs (144 atoms): 675 to 1,721 s each on 16 vCPUs (AMD EPYC).", "r²SCAN relaxation of the perfect cell in VASP, with core levels and Bader charges (144 atoms): 271 s on 16 vCPUs (Intel Xeon).", "r²SCAN single point in VASP, and its Bader charges in critic2, 4 runs (144 atoms): 191 to 209 s each on 16 vCPUs (AMD EPYC).", "r²SCAN single points without a core hole and with each, in VASP, from a semilocal warm-up, 4 runs (144 atoms): 193 to 1,036 s each on 16 vCPUs (AMD EPYC).", "HSE06 single point without a core hole, in VASP, from a semilocal warm-up, 4 runs (144 atoms): 511 to 732 s each on 16 vCPUs (AMD EPYC).", "HSE06 single point with a core hole, in VASP, from a semilocal warm-up, 6 runs (144 atoms): 548 to 1,355 s each on 16 vCPUs (AMD EPYC).", "PBEsol single points without a core hole and with each, in VASP, from a semilocal warm-up, 4 runs (144 atoms): 118 to 437 s each on 16 vCPUs (AMD EPYC).", "PBEsol single point without a core hole, in VASP, from a semilocal warm-up (144 atoms): 74 s on 16 vCPUs (Intel Xeon).", "r²SCAN relaxation in VASP, with core levels and a triplet's single point, 3 runs (288 atoms): 2,656 to 6,217 s each on 32 vCPUs (AMD EPYC, Intel Xeon).", "r²SCAN relaxation of the perfect cell in VASP, with core levels (288 atoms): 513 s on 32 vCPUs (AMD EPYC).", "r²SCAN single points without a core hole and with each, in VASP, from a semilocal warm-up, 4 runs (288 atoms): 597 to 2,727 s each on 32 vCPUs (AMD EPYC, Intel Xeon)."]}